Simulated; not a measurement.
{"fragment": "IrCl3", "formula": "IrCl3", "covered_by": "Zn*, 16 in the cell, or 15.5 a nm²", "face": "Ir(111)", "about": "Part of a network of reactions for the thermal atomic layer deposition of Ir on itself. The slab was cut from the crystal at rev-vdW-DF2's lattice (a = 3.859 Å), and is 11.1 Å thick, with its lowest 67% of atoms held. In rev-vdW-DF2's tests of this slab with Cl, CO and an adatom, a finer k-mesh than the energies' moved an energy of adsorption by up to 0.02 eV (1.0%), a wider cell (where the site was the same) by 0.05 eV (2.3%), and more held layers by 0.06 eV (2.9%), where the percentages are of those energies' mean size.", "method": "Plane-wave PAW DFT in our DFT code. rev-vdW-DF2 made the structures and vibrations, from starts that learned potentials proposed, and r²SCAN+rVV10, optB88-vdW and RPBE are single points on those structures. optB88-vdW is close kin to rev-vdW-DF2, so their agreement shows little. RPBE has no dispersion, so it binds large fragments too weakly, to the slab and to each other. A star marks what is adsorbed. Energies are electronic, with no zero-point energy unless they say so. PET-MAD ran with D3 dispersion. The slab is Ir96, with its lowest 64 atoms held, in a cell of 1.03 nm² by 30 Å, with a dipole correction. Its k-mesh is 2×2 shifted for structures and 3×3 shifted for energies, which are extrapolated from a Gaussian smearing of 0.2 eV. Each energy had a search for lower electronic states. rev-vdW-DF2's also tested for a magnet, and the other methods have spin only where it found one. In a bond or a structure the slab's atoms are marked (s) and the layer's (l), and z is from the slab's highest atom under the layer alone. Atoms count as bonded within 1.22 times the sum of their covalent radii plus 0.1 Å, and hollows of different stacking aren't told apart. Wavenumbers are with the slab held still, so by the reduced mass the stretch of a bond to one of its atoms is too low, by up to about half where that atom is much the lighter. The layer is held still too, so the stretch of a heavy atom's bond to one of its light atoms can be several times too low. The layer serves as the surface. Its atoms stay near their places in the lowest arrangement found in which all touch the slab, and none of the slab's moves by over about 1.8 Å. Each energy is taken against that layer alone. Whatever the equation names is added to the whole layer. Whether such a layer would form, or last at a process's temperature, isn't tested here.", "the_layer_alone_in_rev-vdW-DF2": {"copies_by_their_bonds": {"Zn to 3 Ir": 16}, "contacts_of_bonding_length_between_copies": {"Zn–Zn": 48}}, "known_errors": ["Against 9 binding energies of H, O and small molecules on Ru, Rh and Ir, derived from measurements, the mean absolute error was 0.33 eV (29% of the mean size) in rev-vdW-DF2, 0.49 (43%) in r²SCAN+rVV10, 0.33 (29%) in optB88-vdW and 0.29 (25%) in RPBE. In rev-vdW-DF2, all of them were too strong. RPBE's error is mostly that of NH₃ and two alkanes, which it binds too weakly or not at all. In rev-vdW-DF2, 7 differences between them of over 0.2 eV (0.61 on average) were 25% off, and 100% had the right sign. So rev-vdW-DF2 missed our pass mark (0.2 eV and 25%, with differences under 50% off and 85% right in sign). Trends between faces are barely tested. No measured case had a halogen, a precursor or a large ligand, or was on Mo or a compound.", "In all 26 whole reactions that were checked against tabulated enthalpies (of metal halides, carbonyls and RuO₄), all four methods put the way from the gaseous precursor to the film too far uphill, by a mean 1.6 to 1.9 eV a molecule (47% to 57% of the mean size). Their spread doesn't show this error, and how it's shared among the steps is unknown.", "That check is of clean faces. Among spectators only two values were checked, water's binding among O on Ru and CO's barrier to burning among O on Rh (with 0.44 of a layer, against the measured 0.5), and the mean absolute error was 0.18 eV (20% of the mean size) in rev-vdW-DF2, 0.33 (37%) in r²SCAN+rVV10, 0.18 (21%) in optB88-vdW and 0.27 (30%) in RPBE. These are too few for a pass.", "A lower arrangement may exist. A fragment that is no step's reactant has seldom had such a start.", "Of 161 random states and tops on covered faces, a search twice as long from another seed found one lower by over 0.1 eV for 29 (18%), by 1.12 eV at most, and only a higher one for 25. It found one for 1 of the 2 that had none.", "In 14 random cases with no spin in the narrower cells, VASP's r²SCAN+rVV10 gave the saddles' heights over their two ends within 0.008 eV of this program's on average (1.0% of their mean size), and 0.04 eV at worst."], "search": "The learned potential PET-MAD relaxed 112 starts, and then 64 changes to the lowest. The starts brought the free molecule down onto the layer, and as that could bond its centre to the surface, 48 more were docked. Another learned potential relaxed the lowest again, with more starts. DFT relaxed 5 of the proposed structures.", "reaction": "IrCl3(g) → IrCl3*", "its_energy_eV": {"covered": {"rev-vdW-DF2": -3.75, "r²SCAN+rVV10": -4.14, "optB88-vdW": -3.77, "RPBE": -2.27, "range": "1.87 eV, 54% of their mean size (0.39 eV without RPBE)", "signs": "agree"}, "clean": {"rev-vdW-DF2": -4.65, "r²SCAN+rVV10": -4.99, "optB88-vdW": -4.57, "RPBE": -3.06}}, "rise_from_the_clean_face_eV": {"rev-vdW-DF2": 0.91, "r²SCAN+rVV10": 0.85, "optB88-vdW": 0.8, "RPBE": 0.79, "range": "0.12 eV, 14% of their mean size (0.11 eV without RPBE)", "signs": "agree"}, "in_rev-vdW-DF2": {"bonded": "Ir to 3 Zn; Cl to 1 Zn (×2)", "bonded_on_the_clean_face": "Ir to 2 Ir; Cl to 1 Ir (×2)", "bonds_to_the_slab_Å": {"Ir1–Zn(l)": [2.44, 2.58, 2.58], "Cl2–Zn(l)": [2.45], "Cl3–Zn(l)": [2.45]}, "own_bonds_Å": {"Ir1–Cl2": 2.38, "Ir1–Cl3": 2.38, "Ir1–Cl4": 2.3}, "bader_charge_e": -1.21, "bader_charges_e": {"Ir1": 0.1, "Cl2": -0.45, "Cl3": -0.45, "Cl4": -0.41}, "work_function_eV": {"the_layer_alone": 4.69, "with_it": 5.83}, "wavenumbers_cm-1": "26 46 53 74 116 123 131 200 211 259 262 326", "structure_Å": "Ir1 0.00 0.00 4.11; Cl2 -0.93 -2.18 4.34; Cl3 1.41 1.90 4.34; Cl4 0.29 -0.17 6.39; Zn(l) -1.64 -0.54 2.20; Zn(l) 1.25 -0.73 2.15; Zn(l) -0.35 1.69 2.20; Zn(l) -0.19 -3.08 2.19; Zn(l) 2.58 1.70 2.19"}, "doubts": ["Some of these results are doubtful; see the notes after them."], "notes_on_the_results": {"doubts": ["On PET-MAD 104 of 112 starts of IrCl3* broke up, so it may split as it lands. Its state is only the lowest that stayed whole.", "On PET-MAD 82 of 112 starts of IrCl3* on the clean face broke up, so it may split as it lands. Its state is only the lowest that stayed whole."]}, "run_times": ["a search for a fragment's layers with the learned potential PET-MAD (118 atoms): 1,803 s on 16 vCPUs (AMD EPYC).", "anneals by molecular dynamics, and relaxations with a learned potential, and not DFT (112 atoms): 116 s on one shared H100.", "relaxations with a learned potential, and not DFT, 2 runs (112 to 116 atoms): 1 to 20 s each on one shared H100.", "rev-vdW-DF2 relaxation of a slab in our DFT code, 7 runs (112 to 116 atoms): 71 to 682 s each on 16 vCPUs (AMD EPYC, Intel Xeon).", "rev-vdW-DF2 single point on a slab in our DFT code, with a search for lower electronic states, 4 runs (112 to 116 atoms): 49 to 747 s each on 16 vCPUs (AMD EPYC).", "a search for a fragment's poses with the learned potential PET-MAD (116 atoms): 1,239 s on 16 vCPUs (AMD EPYC).", "r²SCAN+rVV10 single point on a slab in our DFT code, with a search for lower electronic states, 2 runs (112 to 116 atoms): 345 to 1,538 s each on 16 vCPUs (AMD EPYC, Intel Xeon).", "optB88-vdW single point on a slab in our DFT code, with a search for lower electronic states, 2 runs (112 to 116 atoms): 199 to 219 s each on 16 vCPUs (Intel Xeon).", "RPBE single point on a slab in our DFT code, with a search for lower electronic states, 2 runs (112 to 116 atoms): 77 to 90 s each on 16 vCPUs (AMD EPYC).", "rev-vdW-DF2 force constants of an adsorbate by finite differences in our DFT code (116 atoms): 723 s on 16 vCPUs (AMD EPYC)."]}